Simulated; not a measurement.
{"formula": "Ca3Ni2Cu2Sb4", "space_group": "P-3m1", "property": "plasma frequency and Fermi velocity", "method": {"name": "r²SCAN", "program": "The DFT code and BoltzTraP2 26.3.1", "known_error": "In our tests on 28 metals, its plasma frequencies missed the measured ones by 13% in the median and were mostly too high, most of all in the magnets Fe and FeSn, at 1.7 and 2.6 times the measured."}, "notes": ["BoltzTraP2 interpolated the bands from 256 irreducible k-points. The sums over the Fermi surface are at 300 K, without spin–orbit coupling. The plasma frequency is Drude's, unscreened. All electrons are taken to have one mean free path λ, which isn't calculated. Correlations that make electrons heavier are left out."], "values": {"plasma_frequency_eV": 3.16, "rms_fermi_velocity_1e5_m_per_s": 4.33, "resistivity_times_mean_free_path_1e-16_ohm_m2": 23.6, "lowest_plasma_frequency_eV": 0.6, "highest_plasma_frequency_eV": 3.85, "resistivity_times_mean_free_path_along_best_axis_1e-16_ohm_m2": 16.1, "resistivity_times_mean_free_path_along_worst_axis_1e-16_ohm_m2": 364}, "structure": {"cell": {"a": 4.33, "c": 15.435}, "sites": [["Ca", "1a", 0, 0, 0], ["Ca", "2c", 0, 0, 0.2748], ["Ni", "2d", "1/3", "2/3", 0.4348], ["Cu", "2d", "1/3", "2/3", 0.8566], ["Sb", "2d", "1/3", "2/3", 0.1356], ["Sb", "2d", "1/3", "2/3", 0.5949]], "relaxed_in": "r²SCAN", "starting_structure": "a calculated one from the Alexandria database"}, "ground_state": {"method": "r²SCAN", "program": "dft", "energy_above_hull_meV_per_atom": 68, "magnetic_order": "none"}, "notes_on_the_results": {"notes": ["The plasma frequency is 3.85 eV in the ab plane and 0.60 along c, with a root mean square of 3.16. On their own k-mesh, these sums have 0.46 states per eV and atom at the Fermi level.", "The resistivity times λ is 16.1 × 10⁻¹⁶ Ω m² in the ab plane and 364 along c, with a harmonic mean of 23.6."]}, "run_times": {"this_property": ["r²SCAN single point with band energies (11 atoms, 225 k-points, bands at 38 k-points): 15 s on 4 vCPUs (AMD EPYC).", "r²SCAN single point with band energies, 4 runs (11 atoms, 225 k-points): from 8 s (bands at 101 k-points) to 51 s (bands at 320 k-points) on 16 vCPUs, summing to 2.1 min.", "BoltzTraP2, band interpolation and Boltzmann transport, 3 runs (11 atoms, 9 bands): from 5 s (38 irreducible k-points) to 7 s (256 irreducible k-points) on 4 vCPUs (AMD EPYC), summing to 18 s.", "Together these used 36 vCPU-minutes."]}}